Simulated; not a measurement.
{"formula": "MnCu5Ga2", "space_group": "P4/mmm", "property": "magnetic ground state among collinear orders", "method": {"name": "r²SCAN", "program": "dft", "known_error": "On metals of V to Ni other than oxides and halides in our tests, it told rightly whether a magnet has a net moment or is an antiferromagnet in 82 of 96, made strong magnets' net moments 14% too large on average, and gave moments to 13 of 22 that have no magnetic order. Its competing phases and elements may have used any of our builds. Put on one zero, their energies agreed within 0.13 meV per atom in nine of ten, but about one magnetic run in fifty ended in another state."}, "notes": ["The moments are spins alone, and a site's is that within a sphere whose radius is about 0.4 of its atom's shortest bond.", "A label such as Ga2 counts that element's sites, in the structure's order.", "Plain r²SCAN's moments in the antiferromagnetic metals that we tested were about right where the measured ones are large, but 1 to 2 μB too high where those are about 2 μB or less. Plain r²SCAN also gives moments, small or large, to many metals that have no magnetic order."], "caution": "Some of these results are doubtful; see the notes after them.", "structure": {"cell": {"a": 4.171, "c": 5.781}, "sites": [["Mn", "1a", 0, 0, 0], ["Cu", "1d", 0.5, 0.5, 0.5], ["Cu", "4i", 0, 0.5, 0.2575], ["Ga", "1b", 0, 0, 0.5], ["Ga", "1c", 0.5, 0.5, 0]], "relaxed_in": "r²SCAN", "starting_structure": "a calculated one from the Open Quantum Materials Database"}, "values": {"magnetic_order": "antiferromagnetic", "kind_of_order_is_decided_in_this_method": true, "net_moment_μB_per_formula_unit": 0.0, "site_moments_μB": {"Mn": [3.8, -3.8], "Ga2": [0.04, -0.04]}, "list_of_orders": [{"order": "the ground state's order (spins opposed in none of the Mn–Mn pairs at 4.22 Å and all at 5.65 Å)", "energy_meV_per_magnetic_atom": -7.9}, {"order": "spins opposed in none of the Mn–Mn pairs at 4.22 Å and half at 5.65 Å", "energy_meV_per_magnetic_atom": -0.4}, {"order": "parallel spins", "energy_meV_per_magnetic_atom": 0}, {"order": "spins opposed in 1/4 of the Mn–Mn pairs at 4.22 Å and none at 5.65 Å", "energy_meV_per_magnetic_atom": 30}, {"order": "spins opposed in all of the Mn–Mn pairs at 4.22 Å and none at 5.65 Å", "energy_meV_per_magnetic_atom": 90}]}, "ground_state": {"method": "r²SCAN", "program": "dft", "energy_above_hull_meV_per_atom": 34}, "notes_on_the_results": {"notes": ["By their coarse meshes of k-points, the list's energies can be several meV off.", "Spins are parallel out to 4.17 Å, and opposed in all of the Mn–Mn pairs at 5.78 Å and in none at 5.90 Å. The spins form alternating (001) layers, 5.8 Å apart.", "This is the lowest state found from eight collinear starts. The list's distances and energies, per Mn, are from rougher runs with fewer k-points, on the structure relaxed from parallel spins. With the two compared states relaxed and with the full k-points, this state lies 19.1 meV per Mn below parallel spins. The list leaves out further states, from +65 up.", "This order ends lower than in the list, after a relaxation that strains the crystal by up to 2.2%."]}}